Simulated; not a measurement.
{"formula": "C2H3CuN4", "space_group": "P2_1/c", "property": "band gap", "method": {"name": "HSE06, without phonons or spin–orbit coupling, but for the values that name the coupling", "program": "dft", "known_error": "In our tests on crystals other than halides to which it gave 4 to 6 eV, HSE06 missed 14 measured band gaps by 0.4 eV on average, nearly always too narrow, and 28 edges of absorption by as much, either way."}, "notes": ["HSE06's band edges were sought on its k-mesh, at points where the ground state's bands lie at or near their edges, and where its own levels pointed to a narrower gap. So a place that symmetry doesn't fix is usually taken from those bands, and is only rough.", "Coordinates of k are in the reciprocal axes of the conventional cell."], "values": {"band_gap_eV": 4.03, "gap_type": "indirect, but nearly direct", "valence_top_at": "Γ", "conduction_bottom_at": "near k = (0, 0.22, 0)", "least_direct_gap_eV": 4.05, "least_direct_gap_at": "near k = (0, 0.11, 0)", "band_gap_with_spin_orbit_eV": 4.01}, "structure": {"cell": {"a": 8.082, "b": 10.222, "c": 10.409, "beta": 120.83}, "sites": [["Cu", "4e", 0.1552, 0.1155, 0.1604], ["Cu", "4e", 0.295, 0.6176, 0.4881], ["C", "4e", 0.1158, 0.2435, 0.3994], ["C", "4e", 0.2256, 0.1255, 0.804], ["C", "4e", 0.2728, 0.6157, 0.8669], ["C", "4e", 0.3637, 0.7462, 0.2648], ["N", "4e", 0.0478, 0.132, 0.4298], ["N", "4e", 0.1563, 0.2484, 0.7887], ["N", "4e", 0.1555, 0.1466, 0.9779], ["N", "4e", 0.2278, 0.0605, 0.9151], ["N", "4e", 0.2611, 0.5553, 0.7507], ["N", "4e", 0.3213, 0.6455, 0.683], ["N", "4e", 0.334, 0.7414, 0.8809], ["N", "4e", 0.4166, 0.631, 0.2287], ["H", "4e", 0.0214, 0.6514, 0.0141], ["H", "4e", 0.0369, 0.5789, 0.1639], ["H", "4e", 0.2378, 0.5682, 0.9427], ["H", "4e", 0.273, 0.0844, 0.7327], ["H", "4e", 0.4801, 0.6437, 0.1671], ["H", "4e", 0.5002, 0.5741, 0.3194]], "relaxed_in": "r²SCAN+rVV10", "starting_structure": "a measured one from the Crystallography Open Database"}, "ground_state": {"method": "r²SCAN+rVV10", "program": "dft", "energy_above_hull_meV_per_atom": 148, "band_gap_eV": 2.56, "magnetic_order": "none"}, "notes_on_the_results": {"notes": ["At their nearest, the two edges' k-points lie 0.14 Å⁻¹ apart.", "The gap with spin–orbit coupling is HSE06's, less the 0.02 eV that the coupling takes from the gap in r²SCAN on this structure.", "The remaining notes are on the crystal's structure and ground state.", "Its volume ends 9% smaller than in the measured structure from which it began. The calculation leaves out thermal and zero-point expansion."]}, "run_times": {"this_property": ["HSE06 single point with band energies (80 atoms, 20 k-points, bands at 8 k-points): 47 s on 32 vCPUs (AMD EPYC).", "r²SCAN single point, 2 runs (80 atoms): 7 s (16 k-points) and 21 s (60 k-points) on 16 vCPUs (AMD EPYC).", "r²SCAN single point with band energies, 3 runs (80 atoms, 16 k-points): from 10 s (bands at 9 k-points) to 32 s (bands at 63 k-points) on 16 vCPUs (AMD EPYC), summing to 54 s.", "r²SCAN+SOC single point with band energies (80 atoms, 16 k-points, with a search for the band edges over many further k-points): 2.1 min on 16 vCPUs (Intel Xeon).", "Together these used 80 vCPU-minutes.", "Of these, the runs added for a study of the band edges with spin–orbit coupling (methods run: r²SCAN, r²SCAN+SOC) used 55 vCPU-minutes.", "A calculation may also rest on runs that weren't added for it."]}}